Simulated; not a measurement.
{"formula": "Ba4FeTi2O10", "space_group": "Cmce", "property": "orbital make-up of the electronic states", "method": {"name": "r²SCAN+U (U = 2.5 eV on Fe and 1.4 eV on Ti), with Löwdin's projections of the states", "program": "our DFT code", "known_error": "In our tests on eleven compounds of Cr to Ni, VASP's U, which acts on other orbitals than our DFT code's, gave the d states 1 to 9 points more of the valence edge, in one made the lowest empty state another band's, and moved the d states' centre up by up to 0.4 eV and the anion's p down by up to 0.6 in the five where those were compared, while another choice of orbitals often changes a share by 10 to 60% of itself."}, "notes": ["Our DFT code projects the states on free atoms' orbitals, made orthogonal by Löwdin's method, and our own script averages over energy, so counts and shares are approximate.", "A shell's centre is the mean energy of the middle 80% of its filled states, over all its element's atoms, and its marks are the means around their 10% and 90% points. Its count includes its share of the bonds, so a formally empty shell has one too.", "What a shell has below the lowest energy that is counted, as in the 2s bands of N, O and F, is left out, so its count can be short.", "Energies are from the valence-band top, and states are counted down to −12 eV, or −17 for Ba 5p. A shell may have gaps between its marks, so its centre is a mean and needn't be a level. Weight in a distant band can pull a mark far out, and the centre too.", "The U lowers the filled states of the shell that it acts on and raises the empty ones, so these figures depend on its size.", "The shares of the highest filled and the lowest empty state are means over any states that are degenerate with them. Those within 0.3 eV can differ, since a flatter band nearby can outweigh that state.", "The rest of the states lies in shells that aren't named, such as most elements' outer s, or in no orbital, as between the atoms. Most metals' empty p shells aren't projected on, so their neighbours' counts and shares take in part of that weight.", "The empty d shell of Ba is projected on for the shares, and not for the counts.", "The d shell of Ba is wide enough to take in part of the neighbours' states, so its weight in the filled states can be too high.", "These states are calculated without spin–orbit coupling, which would split Ba 5p.", "The remaining notes are on the crystal's structure and ground state.", "In our tests on oxides, the gap in r²SCAN with a U missed measured ones by 0.5 eV on average, and was about as often too wide as too narrow.", "r²SCAN+U can choose the wrong magnetic order, or give one to a crystal that really has none."], "caution": "The crystal's structure or ground state is in some doubt; see the notes after the results.", "values": {"filled_shells": {"Ba 5p": {"electrons_per_atom": 5.9, "centre_eV": -10.99, "lower_mark_eV": -11.4, "upper_mark_eV": -9.9}, "Fe 3d": {"electrons_per_atom": 5.9, "centre_eV": -3.73, "lower_mark_eV": -5.7, "upper_mark_eV": -0.5}, "Ti 3d": {"electrons_per_atom": 2.0, "centre_eV": -3.18, "lower_mark_eV": -4.3, "upper_mark_eV": -1.9}, "O 2p": {"electrons_per_atom": 5.1, "centre_eV": -2.27, "lower_mark_eV": -4.1, "upper_mark_eV": -0.8}}, "shares_within_0.3_eV_of_the_valence_band_top_percent": {"Fe 3d": 55, "O 2p": 39, "Ba 5d": 2, "Ti 3d": 1, "the rest": 2}, "shares_within_0.3_eV_of_the_conduction_band_bottom_percent": {"Fe 3d": 43, "O 2p": 40, "Ba 5d": 6, "Ti 3d": 5, "the rest": 5}, "shares_of_the_highest_filled_state_percent": {"Fe 3d": 54, "O 2p": 41, "Ba 5d": 2, "Ti 3d": 1, "the rest": 2}, "shares_of_the_lowest_empty_state_percent": {"Fe 3d": 39, "O 2p": 32, "Ti 3d": 13, "Ba 5d": 9, "the rest": 7}, "other_spins_edge_below_the_valence_band_top_eV": 0.46, "other_spins_edge_above_the_conduction_band_bottom_eV": 0.29, "top_and_bottom_have_opposite_spins": true}, "structure": {"cell": {"a": 5.778, "b": 13.341, "c": 12.882}, "sites": [["Ba", "8f", 0, 0.034, 0.362], ["Ba", "8f", 0, 0.2379, 0.1013], ["Fe", "4a", 0, 0, 0], ["Ti", "8f", 0, 0.1318, 0.8476], ["O", "8e", 0.25, 0.3815, 0.25], ["O", "8f", 0, 0.036, 0.1402], ["O", "8f", 0, 0.2336, 0.3577], ["O", "16g", 0.221, 0.1026, 0.9651]], "relaxed_in": "r²SCAN+U (U = 2.5 eV on Fe and 1.4 eV on Ti)", "starting_structure": "a guess, made by putting other elements into another crystal's structure, and relaxing or resizing it with learned potentials"}, "ground_state": {"method": "r²SCAN+U", "program": "our DFT code", "energy_above_hull_meV_per_atom": 8, "magnetic_order": "ferromagnetic", "kind_of_order_is_decided_in_this_method": false}, "notes_on_the_results": {"notes": ["The highest energy at which Ba 5p holds most of the states is −10.46 eV, and the next band begins 4.70 eV above that.", "The remaining notes are on the crystal's structure and ground state.", "The magnetic order is undecided, since the lowest states are too close to rank with confidence.", "The gap depends on the order: in r²SCAN+U and on the same k-points, another state, with opposed spins and no net moment, has a gap that is 0.11 eV wider.", "The electrons with a U may settle in several states, and this is the lowest that a search found in this cell."]}, "run_times": {"this_property": ["Our DFT code, r²SCAN+U single point with density of states, 2 runs (34 atoms, 75 k-points, 605-point k-mesh for the density of states, spin-polarised): 4.0 to 4.2 min each on 16 vCPUs (AMD EPYC).", "Of these, the runs added for the analysis of the shells (methods run: r²SCAN+U) used 68 vCPU-minutes.", "Of these, the runs added for the analysis of the band edges (methods run: r²SCAN+U) used 63 vCPU-minutes.", "A calculation may also rest on runs that weren't added for it."]}}